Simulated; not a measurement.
{"formula": "C8H10Br2", "space_group": "C2/c", "property": "relaxed structure and formation energy", "method": {"name": "r²SCAN+rVV10", "program": "dft", "known_error": "On molecular and organic crystals with hydrogen in our tests, none with a Hubbard U, it put 14 formation energies 0.1 eV per atom below their measured enthalpies, and made volumes 5% too small, on average. Its competing phases and elements may have used any of our builds. Put on one zero, their energies agreed within 0.13 meV per atom in nine of ten, but about one magnetic run in fifty ended in another state."}, "notes": ["The hull is built from a list of measured and predicted phases of these elements, in the same method. Most of those were relaxed by a learned potential and then loosely by DFT, which in a few left the potential's cell as it was.", "The formation energy leaves out zero-point energy, which matters with so much hydrogen.", "The cohesive energy is relative to free atoms, and not to free molecules.", "An organic compound can lie far above the hull and still keep, since its bonds change only over high barriers.", "The groups are judged by their atoms' distances, and leave out bonds to metals.", "A label such as C1 counts that element's sites, in the structure's order.", "The formation energy is relative to graphite, H₂ molecules and solid Br₂.", "Our list of phases has no other structure of this formula, so none was compared.", "In a crystal of molecules, the gap in r²SCAN+rVV10 was typically 35 to 45% narrower than by G₀W₀ in our tests."], "structure": {"cell": {"a": 18.953, "b": 4.45, "c": 12.463, "beta": 128.63}, "sites": [["C", "8f", 0.0093, 0.1944, 0.1233], ["C", "8f", 0.0661, -0.0004, 0.9061], ["C", "8f", 0.088, 0.2562, 0.2444], ["C", "8f", 0.1289, 0.163, 0.3873], ["H", "8f", 0.0041, 0.2942, 0.4671], ["H", "8f", 0.0413, 0.2086, 0.8479], ["H", "8f", 0.1078, 0.0641, 1.0144], ["H", "8f", 0.1566, 0.3626, 0.4534], ["H", "8f", 0.1872, 0.0188, 0.4257], ["Br", "8f", 0.1713, 0.5057, 0.2428]], "relaxed_in": "r²SCAN+rVV10", "before_relaxation": {"source": "a measured one from the Crystallography Open Database", "space_group": "C2/c", "cell": {"a": 18.892, "b": 4.686, "c": 12.792, "beta": 127.95}, "sites": [["C", "8f", 0.0086, 0.1867, 0.1273], ["C", "8f", 0.0656, 0.0017, 0.9001], ["C", "8f", 0.0866, 0.2413, 0.2417], ["C", "8f", 0.1275, 0.1448, 0.38], ["H", "8f", 0.002, 0.289, 0.449], ["H", "8f", 0.042, 0.191, 0.85], ["H", "8f", 0.102, 0.05, 0.993], ["H", "8f", 0.152, 0.321, 0.431], ["H", "8f", 0.179, 0.017, 0.408], ["Br", "8f", 0.168, 0.4853, 0.2398]]}}, "values": {"formation_energy_eV_per_atom": -0.024, "energy_above_hull_meV_per_atom": 158, "cohesive_energy_eV_per_atom": 4.42, "band_gap_eV": 4.2, "gap_is_direct": false, "least_direct_gap_eV": 4.22, "density_g_per_cm3": 2.15, "volume_Å3_per_atom": 10.26, "magnetic_order": "none", "covalent_groups_of_non_metals_per_formula_unit": {"C8H10Br2": 1}, "dimensions_of_bonding": 0, "is_polar": false, "nearest_neighbours_Å": {"C–H": 1.08, "C–C": 1.33, "C–Br": 1.94}, "neighbours": {"C1": "1 H at 1.08 Å and 2 C at 1.33 and 1.51 Å (C–C–C 128°)", "C2 and C4": "2 H at 1.09 to 1.10 Å (105 to 106° apart) and 2 C at 1.49 to 1.53 Å (C–C–C 114 to 116°)", "C3": "2 C at 1.33 and 1.49 Å (133° apart) and 1 Br at 1.94 Å", "H1, H2, H3, H4 and H5": "1 C at 1.08 to 1.10 Å", "Br": "1 C at 1.94 Å"}, "lowest_mixture_of_other_formulas": [{"formula": "CH4", "space_group": "I-43m", "share_of_atoms": 0.5, "formation_energy_eV_per_atom": -0.258, "structure_is_from": "the Materials Project"}, {"formula": "C", "share_of_atoms": 0.3}, {"formula": "HBr", "space_group": "Cmc2_1", "share_of_atoms": 0.2, "formation_energy_eV_per_atom": -0.264, "structure_is_from": "the Materials Project"}], "energy_above_that_mixture_meV_per_atom": 158}, "measured": ["Measured at 298 K: a = 18.892 Å, b = 4.686 Å, c = 12.792 Å and β = 127.95° (Acta Crystallographica C, 1997; COD 2005841). The relaxed volume is 8.1% smaller. In the measured cell, the relaxed fractional coordinates put every atom but H within 0.12 Å of its measured place, and every H within 0.32 Å. A measured place of H is often rough, above all where it was found with X-rays, which hardly see H and put it too near the atom that it is bonded to.", "Measured: volume 11.16 Å³/atom (298 K, diffraction)."], "notes_on_the_results": {"notes": ["DFT reaches this structure both by itself and after a learned potential has taken the relaxation's first steps. No distortion of lower symmetry was looked for, except any that an order of spins or orbitals brings, so the crystal may be unstable against one.", "Its volume ends 8% smaller than in the measured structure from which it began. The calculation leaves out thermal and zero-point expansion.", "The strongest bonds, judged by their lengths, form separate C₈H₁₀Br₂ groups, and the shortest contact between those is H–H at 2.05 Å. Between atoms other than H it is C–C at 3.35 Å.", "No moments survive from a start with parallel spins.", "The band gap is indirect, from a point near k = (0.03, 0.54, −0.01) to a point near k = (0.7, 0.39, −0.7). At their nearest, the two edges' k-points lie 0.18 Å⁻¹ apart. The least direct gap lies at a point near k = (0.67, 0.44, −0.67). Here k is in the reciprocal axes of the conventional cell."]}, "run_times": {"relaxation_and_ground_state": ["The learned potential PET-MAD, first guess at the structure, which DFT may not use (40 atoms): 31 s on 4 vCPUs (AMD EPYC).", "r²SCAN+rVV10 single point, 2 runs (40 atoms, 24 k-points, spin-polarised): 7 to 10 s each on 16 vCPUs (AMD EPYC).", "r²SCAN+rVV10 relaxation, 4 runs (40 atoms): from 10 s (24 k-points, 9 steps) to 19 s (24 k-points, 11 steps) on 16 vCPUs (AMD EPYC), summing to 49 s.", "r²SCAN+rVV10 single point with band energies, 3 runs (40 atoms, 24 k-points): from 4 s (bands at 15 k-points) to 10 s (bands at 75 k-points) on 16 vCPUs (AMD EPYC), summing to 22 s.", "Together these used 26 vCPU-minutes."]}}